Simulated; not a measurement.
{"formula": "NaScSn2F8", "space_group": "P-1", "property": "electric field gradients and quadrupole couplings", "method": {"name": "r²SCAN+rVV10", "program": "dft", "known_error": "In our tests on 74 crystals, 83 quadrupole couplings of various elements lay typically 10% from the measured ones, and within 25% four times in five, though small ones can be far off."}, "notes": ["The gradients are for atoms at rest. Vzz is the tensor's principal value of largest size. A coupling is the size of eQVzz/h, for the isotope's tabulated quadrupole moment Q (Stone, IAEA, INDC(NDS)-0833, 2021). A site's number counts its element's sites in the structure's order.", "Spin–orbit coupling is left out, which can move the gradients at and beside Sn. In our tests it moved some heavy elements' by next to nothing, and Bi's in Bi₂Se₃ by over half.", "The remaining notes are on the crystal's structure and ground state.", "The gap of a halide in r²SCAN+rVV10 is typically 25 to 35% too narrow, by our tests."], "caution": "Some of these results are doubtful; see the notes after them.", "structure": {"cell": {"a": 5.396, "b": 5.428, "c": 7.763, "alpha": 68.37, "beta": 65.52, "gamma": 77.71}, "sites": [["Na", "1a", 0, 0, 0], ["Sc", "1b", 0, 0, 0.5], ["Sn", "2i", 0.4185, 0.4718, 0.8008], ["F", "2i", 0.3477, 0.2038, 0.358], ["F", "2i", 0.0729, -0.1342, 0.7517], ["F", "2i", 0.2337, 0.6826, 0.4292], ["F", "2i", 0.3033, 0.6691, 0.0451]], "relaxed_in": "r²SCAN+rVV10", "starting_structure": "a calculated one from the Alexandria database"}, "values": {"sites": {"Na": {"Vzz_1e21_V_per_m2": 2.45, "asymmetry": 0.45, "Vzz_axis": "at 90° to its shortest bond (to F)", "isotope": "23Na", "quadrupole_coupling_size_MHz": 6.17, "highest_NQR_line_MHz": 3.19}, "Sc": {"Vzz_1e21_V_per_m2": 3.08, "asymmetry": 0.81, "isotope": "45Sc", "quadrupole_coupling_size_MHz": 16.4, "highest_NQR_line_MHz": 3.26}, "Sn": {"Vzz_1e21_V_per_m2": -22.1, "asymmetry": 0.02}, "F1": {"Vzz_1e21_V_per_m2": 10.3, "asymmetry": 0.03}, "F2": {"Vzz_1e21_V_per_m2": 2.59, "asymmetry": 0.92}, "F3": {"Vzz_1e21_V_per_m2": 5.99, "asymmetry": 0.31}, "F4": {"Vzz_1e21_V_per_m2": 6.02, "asymmetry": 0.67}}}, "ground_state": {"method": "r²SCAN+rVV10", "program": "dft", "energy_above_hull_meV_per_atom": 50, "magnetic_order": "none"}, "notes_on_the_results": {"notes": ["Where the asymmetry is near 1, Vzz's sign and axis say little.", "The remaining notes are on the crystal's structure and ground state.", "The crystal's relaxation moved far from the starting structure.", "The crystal's strongest bonds, judged by their lengths, formed layers before its relaxation, and now form a three-dimensional network."]}, "run_times": {"this_property": ["r²SCAN+rVV10 single point with electric field gradients (12 atoms, 245 k-points): 12 s on 16 vCPUs (Intel Xeon)."]}}